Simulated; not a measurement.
{"formula": "BaSr4Nb5O15", "space_group": "P4/mmm", "property": "relaxed structure and formation energy", "method": {"name": "r²SCAN", "program": "dft", "known_error": "On oxides and halides in our tests, it missed measured formation enthalpies by 0.07 eV per atom and volumes by 1% on average. Its competing phases and elements may have used any of our builds. Put on one zero, their energies agreed within 0.13 meV per atom in nine of ten, but about one magnetic run in fifty ended in another state."}, "notes": ["A learned potential took the relaxation's first steps, and DFT finished it. No distortion of lower symmetry was looked for, except any that an order of spins or orbitals brings, so the crystal may be unstable against one.", "The hull is built from a list of measured and predicted phases of these elements, in the same method. Most of those were relaxed by a learned potential and then loosely by DFT, which in a few left the potential's cell as it was.", "In our tests the cohesive energies of 22 transition metals missed by 0.4 eV per atom on average, and a compound carries its elements' errors in proportion.", "The states at the Fermi level are averaged over about 0.1 eV.", "A label such as Sr1 counts that element's sites, in the structure's order.", "The formation energy is relative to bcc Ba, fcc Sr (ferromagnetic in r²SCAN, unlike the real metal; the moments lower that metal by about 8 meV per Sr atom), bcc Nb and O₂ molecules.", "Our list of phases has no other structure of this formula, so none was compared."], "values": {"formation_energy_eV_per_atom": -3.097, "energy_above_hull_meV_per_atom": 2, "cohesive_energy_eV_per_atom": 6.46, "band_gap_eV": 0.0, "states_at_fermi_level_per_eV_per_atom": 0.24, "unenhanced_sommerfeld_coefficient_mJ_per_K2_per_mol_of_atoms": 0.56, "density_g_per_cm3": 5.96, "volume_Å3_per_atom": 13.28, "magnetic_order": "none", "dimensions_of_bonding": 3, "is_polar": false, "nearest_neighbours_Å": {"Nb–O": 2.01, "Sr–O": 2.82, "Ba–O": 2.86}, "neighbours": {"Ba": "12 O (4 at 2.86 and 8 at 2.92 Å) [BaO₁₂ cuboctahedron]", "Sr1 and Sr2": "12 O at 2.82 to 2.87 Å [SrO₁₂ cuboctahedron]", "Nb1, Nb2 and Nb3": "6 O at 2.01 to 2.07 Å [NbO₆ octahedron]", "O1": "2 Nb at 2.07 Å (180° apart) and 4 Ba at 2.86 Å", "O2, O3, O4 and O6": "2 Nb at 2.01 to 2.02 Å (180° apart) and 4 Sr at 2.85 to 2.87 Å", "O5": "2 Nb at 2.02 Å (178° apart), 2 Sr at 2.82 Å and 2 Ba at 2.92 Å"}, "shortest_distances_of_other_pairs_Å": {"Sr–Nb": 3.49, "Ba–Nb": 3.53}, "lowest_mixture_of_other_formulas": [{"formula": "SrNbO3", "space_group": "Pnma", "share_of_atoms": 0.8, "formation_energy_eV_per_atom": -3.095, "structure_is_from": "the Materials Project"}, {"formula": "BaNbO3", "space_group": "Pm-3m", "share_of_atoms": 0.2, "formation_energy_eV_per_atom": -3.116, "structure_is_from": "the Materials Project"}], "energy_above_that_mixture_meV_per_atom": 2}, "structure": {"cell": {"a": 4.048, "c": 20.264}, "sites": [["Ba", "1a", 0, 0, 0], ["Sr", "2g", 0, 0, 0.2007], ["Sr", "2g", 0, 0, 0.4002], ["Nb", "1d", 0.5, 0.5, 0.5], ["Nb", "2h", 0.5, 0.5, 0.1021], ["Nb", "2h", 0.5, 0.5, 0.3009], ["O", "1c", 0.5, 0.5, 0], ["O", "2e", 0, 0.5, 0.5], ["O", "2h", 0.5, 0.5, 0.2017], ["O", "2h", 0.5, 0.5, 0.4005], ["O", "4i", 0, 0.5, 0.1037], ["O", "4i", 0, 0.5, 0.3012]], "relaxed_in": "r²SCAN", "before_relaxation": {"source": "a guess, made by putting other elements into another crystal's structure, and relaxing or resizing it with learned potentials", "space_group": "P4/mmm", "cell": {"a": 4.051, "c": 20.257}, "sites": [["Ba", "1a", 0, 0, 0], ["Sr", "2g", 0, 0, 0.2006], ["Sr", "2g", 0, 0, 0.4001], ["Nb", "1d", 0.5, 0.5, 0.5], ["Nb", "2h", 0.5, 0.5, 0.102], ["Nb", "2h", 0.5, 0.5, 0.3008], ["O", "1c", 0.5, 0.5, 0], ["O", "2e", 0, 0.5, 0.5], ["O", "2h", 0.5, 0.5, 0.2018], ["O", "2h", 0.5, 0.5, 0.4005], ["O", "4i", 0, 0.5, 0.1038], ["O", "4i", 0, 0.5, 0.3013]]}}, "notes_on_the_results": {"notes": ["Through its 12 O, Ba shares faces with 4 Ba, 2 Sr and 8 Nb, and corners with 4 Ba and 8 Sr. Through its 12 O, Sr1 shares faces with 1 Ba, 5 Sr and 8 Nb, and corners with 4 Ba and 8 Sr. Through its 12 O, Sr2 shares faces with 6 Sr and 8 Nb, and corners with 12 Sr. Through their 6 O, Nb1 and Nb3 each share faces with 8 Sr, and corners with 6 Nb (Nb–O–Nb 180°). Through its 6 O, Nb2 shares faces with 4 Ba and 4 Sr, and corners with 6 Nb (Nb–O–Nb 178 to 180°).", "The relaxed crystal is itself among the listed phases, one built by analogy with a form of BaSr₄Fe₅O₁₅.", "No lower state came from starting with parallel or opposed spins."]}, "run_times": {"relaxation_and_ground_state": ["The learned potential PET-MAD, first guess at the structure, which DFT may not use (25 atoms): 12 s on 4 vCPUs (AMD EPYC).", "r²SCAN single point, 11 runs (25 atoms): from 17 s (50 k-points, light settings) to 45 s (50 k-points, spin-polarised, light settings) on 4 vCPUs (AMD EPYC), summing to 5.3 min.", "r²SCAN single point, 4 runs: from 11 s (50 atoms, 25 k-points, spin-polarised, light settings) to 15 s (25 atoms, 288 k-points) on 16 vCPUs (AMD EPYC), summing to 54 s.", "r²SCAN relaxation (25 atoms, 128 k-points, 5 steps): 14 s on 16 vCPUs (AMD EPYC).", "r²SCAN single point with band energies (25 atoms, 128 k-points, bands at 96 k-points): 15 s on 16 vCPUs (AMD EPYC).", "Together these used 44 vCPU-minutes."]}}